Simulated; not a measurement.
{"formula": "Fr5Rb3H8", "space_group": "R-3m", "property": "relaxed structure and formation energy", "method": {"name": "r²SCAN+rVV10", "program": "dft", "known_error": "On compounds with a large volume per atom in our tests, it missed measured formation enthalpies by 0.06 eV per atom and volumes by 1.7% on average."}, "notes": ["A learned potential took the relaxation's first steps, and DFT finished it. No distortion of lower symmetry was looked for, except any that an order of spins or orbitals brings, so the crystal may be unstable against one.", "The values with spin–orbit coupling rest on a further run, with no atom moved. All the others leave it out.", "The hull is built from a list of measured and predicted phases of these elements, in the same method. Most of those were relaxed by a learned potential and then loosely by DFT, which in a few left the potential's cell as it was.", "The formation energy leaves out zero-point energy, which matters with so much hydrogen.", "A label such as Fr1 counts that element's sites, in the structure's order.", "The formation energy is relative to bcc Fr (a calculated form, as the solid has never been made), bcc Rb and H₂ molecules.", "Our list of phases has no other structure of this formula, so none was compared.", "Nearly all the compounds of Fr from which the hull is built are copies of like elements' compounds, so a missing competing phase is likelier than usual.", "Francium has no stable isotope, so this crystal is radioactive.", "The gap in r²SCAN+rVV10 is typically 20 to 30% too narrow, by our tests."], "structure": {"cell": {"a": 8.808, "c": 21.712}, "sites": [["Fr", "3a", 0, 0, 0], ["Fr", "3b", 0, 0, 0.5], ["Fr", "9d", 0.5, 0, 0.5], ["Rb", "9e", 0.5, 0, 0], ["H", "6c", 0, 0, 0.2569], ["H", "18h", 0.1618, 0.8382, 0.5881]], "relaxed_in": "r²SCAN+rVV10", "before_relaxation": {"source": "a guess, made by putting other elements into another crystal's structure, with its cell estimated from like compounds, by learned potentials and a fit to DFT's volumes", "space_group": "R-3m", "cell": {"a": 8.924, "c": 21.937}, "sites": [["Fr", "3a", 0, 0, 0], ["Fr", "3b", 0, 0, 0.5], ["Fr", "9d", 0.5, 0, 0.5], ["Rb", "9e", 0.5, 0, 0], ["H", "6c", 0, 0, 0.255], ["H", "18h", 0.1623, 0.8377, 0.5879]]}}, "values": {"formation_energy_eV_per_atom": -0.236, "energy_above_hull_meV_per_atom": 10, "band_gap_eV": 2.23, "gap_is_direct": true, "least_direct_gap_eV": 2.23, "density_g_per_cm3": 4.71, "volume_Å3_per_atom": 30.39, "magnetic_order": "none", "formation_energy_with_spin_orbit_eV_per_atom": -0.239, "band_gap_with_spin_orbit_eV": 2.16, "least_direct_gap_with_spin_orbit_eV": 2.16, "dimensions_of_bonding": 3, "is_polar": false, "nearest_neighbours_Å": {"Rb–H": 3.03, "Fr–H": 3.12}, "neighbours": {"Fr1": "6 H at 3.12 Å [FrH₆ octahedron, angles 87 to 93°]", "Fr2": "6 H at 3.12 Å [FrH₆ octahedron, angles 86 to 94°]", "Fr3": "6 H at 3.21 Å [FrH₆ octahedron, angles 87 to 93°]", "Rb": "6 H (4 at 3.03 and 2 at 3.04 Å) [RbH₆ octahedron, angles 87 to 93°]", "H1": "3 Rb at 3.04 Å and 3 Fr at 3.21 Å", "H2": "2 Rb at 3.03 Å and 4 Fr (2 at 3.12 and 2 at 3.21 Å)"}, "lowest_mixture_of_other_formulas": [{"formula": "FrH", "space_group": "Fm-3m", "share_of_atoms": 0.625, "formation_energy_eV_per_atom": -0.226, "structure_is_by_analogy": true}, {"formula": "RbH", "space_group": "Fm-3m", "share_of_atoms": 0.375, "formation_energy_eV_per_atom": -0.279, "structure_is_from": "the Materials Project"}], "energy_above_that_mixture_meV_per_atom": 10}, "notes_on_the_results": {"notes": ["The relaxed crystal is itself among the listed phases, one built by analogy with a form of Cs₅Rb₃H₈.", "No moments survive from a start with parallel spins.", "The band gap is direct, at Γ."]}, "run_times": {"relaxation_and_ground_state": ["The learned potential PET-MAD, first guess at the structure, which DFT may not use (16 atoms): 8 s on 4 vCPUs (AMD EPYC).", "r²SCAN+rVV10 single point, 2 runs (16 atoms): 29 s (16 k-points) and 93 s (25 k-points, spin-polarised) on 4 vCPUs (Intel Xeon).", "r²SCAN+rVV10 single point (16 atoms, 108 k-points): 19 s on 16 vCPUs (Intel Xeon).", "r²SCAN+rVV10 relaxation (16 atoms, 25 k-points, 4 steps): 17 s on 16 vCPUs (AMD EPYC).", "r²SCAN+rVV10 single point with band energies (16 atoms, 3×3×3 k-mesh, bands at 35 k-points): 8 s on 16 vCPUs (AMD EPYC).", "r²SCAN+rVV10 single point with band energies (16 atoms, 3×3×3 k-mesh, bands at 3 k-points): 27 s on 4 vCPUs (Intel Xeon).", "r²SCAN+rVV10+SOC single point with band energies (16 atoms, 16 k-points, bands at 9 k-points): 55 s on 16 vCPUs (Intel Xeon).", "Together these used 37 vCPU-minutes."]}}